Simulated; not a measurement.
{"formula": "SrBi2Nb2O9", "space_group": "Cmc2_1", "property": "relaxed structure and ground state", "method": {"name": "PBEsol", "program": "dft", "in_general": "The crystal is relaxed with density functional theory in a plane-wave PAW code, using PBEsol, a GGA functional, with spin. DFT starts from a learned potential's guess (PET-MAD or PET-OMat) where that lies near the starting structure, and from the starting structure too where the guess goes far. A few collinear magnetic orders are tried wherever a moment survives, and the relaxation keeps the starting symmetry unless such an order lowers it. All this is at 0 K, for perfectly ordered crystals, without zero-point energy, spin–orbit coupling, a Hubbard U or long-range dispersion forces.", "caveats": ["Spin–orbit coupling, which is left out, may narrow this gap. In our tests on 266 insulators with bismuth, pooled over methods from PBE and r²SCAN to hybrids and G₀W₀, it took 0.45 eV off the gap in the median, and up to 1.7."]}, "structure": {"cell": {"a": 24.869, "b": 5.543, "c": 5.554}, "sites": [["Sr", "4a", 0, 0.2491, 0], ["Bi", "8b", 0.1996, 0.2192, 0.0679], ["Nb", "8b", 0.0835, 0.2507, 0.4923], ["O", "4a", 0, 0.301, 0.461], ["O", "8b", 0.0669, 0.021, 0.7385], ["O", "8b", 0.0857, 0.4699, 0.1918], ["O", "8b", 0.1568, 0.1778, 0.4616], ["O", "8b", 0.2488, 0.4853, 0.2841]], "relaxed_in": "PBEsol", "starting_structure": "a calculated one from the Materials Project", "before_relaxation": {"space_group": "Cmc2_1", "cell": {"a": 25.405, "b": 5.648, "c": 5.688}, "sites": [["Sr", "4a", 0, 0.2484, 0], ["Bi", "8b", 0.2003, 0.2138, 0.0822], ["Nb", "8b", 0.0827, 0.2513, 0.4919], ["O", "4a", 0, 0.3065, 0.4506], ["O", "8b", 0.0653, 0.0242, 0.7326], ["O", "8b", 0.0863, 0.471, 0.1856], ["O", "8b", 0.1551, 0.1689, 0.4544], ["O", "8b", 0.2493, 0.4784, 0.291]]}}, "values": {"volume_Å3_per_atom": 13.67, "density_g_per_cm3": 7.25, "formation_energy_eV_per_atom": -2.36, "band_gap_eV": 2.37, "least_direct_gap_eV": 2.37, "magnetic_order": "none"}, "notes_on_the_results": {"notes": ["Relaxed SrBi₂Nb₂O₉: space group Cmc2_1, 28 atoms in the primitive cell, 13.67 Å³ per atom, 7.25 g/cm³", "Neighbours: Sr has 12 O (8 at 2.50 to 2.68 and 4 at 3.01 to 3.15 Å) [distorted SrO₁₂ cuboctahedron]. Bi has 6 O at 2.18 to 2.58 Å. Nb has 6 O at 1.88 to 2.10 Å [NbO₆ octahedron, uneven bonds, angles 81 to 102°]. O1 has 2 Nb at 2.10 Å (162° apart) and 4 Sr (2 at 2.50 to 2.58 and 2 at 3.01 to 3.06 Å). O2 has 2 Nb at 1.91 and 2.10 Å (156° apart) and 2 Sr at 2.54 and 2.60 Å. O3 has 2 Nb at 1.91 and 2.06 Å (161° apart) and 2 Sr at 2.68 and 3.15 Å. O4 has 1 Nb at 1.88 Å and 2 Bi at 2.44 and 2.51 Å. O5 has 4 Bi at 2.18 to 2.58 Å. The shortest Sr–Nb distance is 3.43 Å, Bi–Bi 3.69 Å, Bi–Nb 3.73 Å, Sr–Sr 3.92 Å and Nb–Nb 3.92 Å.", "Formation energy: −2.360 eV per atom, from fcc Sr (space group Fm-3m), rhombohedral Bi (space group R-3m), bcc Nb (space group Im-3m) and O₂ molecules.", "Magnetism: no moments survive from a start with parallel spins.", "Band gap (PBEsol): 2.37 eV, direct, at the zone-boundary point k = (1, 0, 0). The conduction bands are as low at Γ, to within 0.01 eV. Spin–orbit coupling, which is left out, may narrow this gap. In our tests on 266 insulators with bismuth, pooled over methods from PBE and r²SCAN to hybrids and G₀W₀, it took 0.45 eV off the gap in the median, and up to 1.7. Here k is in the reciprocal axes of the conventional cell."]}, "run_times": {"this_calculation": ["The learned potential PET-MAD, first guess at the structure, which DFT may not use (28 atoms): 14 s on 4 vCPUs (AMD EPYC).", "PBEsol single point, 2 runs (28 atoms): 23 s (36 k-points, spin-polarised) and 25 s (100 k-points) on 4 vCPUs (AMD EPYC).", "PBEsol relaxation (28 atoms, 36 k-points, 7 steps): 15 s on 16 vCPUs (Intel Xeon).", "PBEsol single point with band energies (28 atoms, 36 k-points, bands at 43 k-points): 18 s on 16 vCPUs (Intel Xeon).", "PBEsol single point with band energies (28 atoms, 36 k-points, bands at 10 k-points): 15 s on 4 vCPUs (AMD EPYC).", "Together these used 14 vCPU-minutes."]}}